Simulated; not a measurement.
{"formula": "C16H22N8NiO10", "space_group": "P-1", "property": "orbital make-up of the electronic states", "method": {"name": "r²SCAN+rVV10, with Löwdin's projections of the states", "program": "our DFT code", "known_error": "In our tests on 61 crystals, our DFT code and VASP agreed within 0.05 eV on a centre and 1 point on a share nine times in ten, but another choice of orbitals often changes a share by 10 to 60% of itself, and typically moves a centre by 0.1 eV, or by 0.3 for an early metal's d and 0.7 for a metal's p."}, "notes": ["Our DFT code projects the states on free atoms' orbitals, made orthogonal by Löwdin's method, and our own script averages over energy, so counts and shares are approximate.", "A shell's centre is the mean energy of the middle 80% of its filled states, over all its element's atoms, and its marks are the means around their 10% and 90% points. Its count includes its share of the bonds, so a formally empty shell has one too.", "What a shell has below the lowest energy that is counted, as in the 2s bands of N, O and F, is left out, so its count can be short.", "Energies are from the valence-band top, and states are counted down to −12 eV. A shell may have gaps between its marks, so its centre is a mean and needn't be a level. Weight in a distant band can pull a mark far out, and the centre too.", "The shares of the highest filled and the lowest empty state are means over any states that are degenerate with them. Those within 0.3 eV can differ, since a flatter band nearby can outweigh that state.", "The rest of the states lies in shells that aren't named, such as most elements' outer s, or in no orbital, as between the atoms. Most metals' empty p shells aren't projected on, so their neighbours' counts and shares take in part of that weight.", "The remaining notes are on the crystal's structure and ground state.", "Without a U, the gap in r²SCAN+rVV10 of a compound with moments on an open d shell can be several times too narrow.", "r²SCAN+rVV10 can choose the wrong magnetic order, or give one to a crystal that really has none."], "caution": "The crystal's structure or ground state is in some doubt; see the notes after the results.", "values": {"filled_shells": {"Ni 3d": {"electrons_per_atom": 8.2, "centre_eV": -1.06, "lower_mark_eV": -4.4, "upper_mark_eV": -0.1}, "C 2p": {"electrons_per_atom": 2.6, "centre_eV": -4.96, "lower_mark_eV": -9.3, "upper_mark_eV": -1.1}, "O 2p": {"electrons_per_atom": 4.9, "centre_eV": -4.01, "lower_mark_eV": -8.0, "upper_mark_eV": -1.2}, "N 2p": {"electrons_per_atom": 2.8, "centre_eV": -4.7, "lower_mark_eV": -9.1, "upper_mark_eV": -2.1}, "H 1s": {"electrons_per_atom": 0.5, "centre_eV": -6.74, "lower_mark_eV": -9.3, "upper_mark_eV": -3.5}}, "shares_within_0.3_eV_of_the_valence_band_top_percent": {"Ni 3d": 72, "O 2p": 17, "N 2p": 6, "C 2p": 2, "the rest": 3}, "shares_within_0.3_eV_of_the_conduction_band_bottom_percent": {"C 2p": 62, "N 2p": 26, "O 2p": 8, "H 1s": 1, "the rest": 3}, "shares_of_the_highest_filled_state_percent": {"Ni 3d": 84, "O 2p": 13, "C 2p": 1, "N 2p": 1, "the rest": 1}, "shares_of_the_lowest_empty_state_percent": {"C 2p": 63, "N 2p": 22, "O 2p": 9, "H 1s": 1, "the rest": 4}, "other_spins_edge_below_the_valence_band_top_eV": 0.06, "other_spins_edge_above_the_conduction_band_bottom_eV": 0.0, "top_and_bottom_have_opposite_spins": false}, "structure": {"cell": {"a": 7.38, "b": 7.385, "c": 10.656, "alpha": 95.58, "beta": 95.19, "gamma": 116.16}, "sites": [["Ni", "1a", 0, 0, 0], ["C", "2i", 0.019, 0.7193, 0.4006], ["C", "2i", 0.1021, 0.8475, 0.7531], ["C", "2i", 0.1098, 0.684, 0.2991], ["C", "2i", 0.1231, 0.7601, 0.5236], ["C", "2i", 0.3017, 0.6891, 0.3195], ["C", "2i", 0.3127, 0.7618, 0.5468], ["C", "2i", 0.3998, 0.6563, 0.2085], ["C", "2i", 0.4009, 0.7258, 0.4439], ["O", "2i", 0.1756, 0.2744, 0.9463], ["O", "2i", 0.2516, 0.9541, 0.0301], ["O", "2i", 0.3039, 0.6326, 0.0977], ["O", "2i", 0.4195, 0.7117, 0.8614], ["O", "2i", 0.4307, 0.346, 0.7709], ["N", "2i", 0.0382, 0.1304, 0.1881], ["N", "2i", 0.0316, 0.7989, 0.6279], ["N", "2i", 0.1562, 0.2096, 0.3895], ["N", "2i", 0.1961, 0.1671, 0.2791], ["H", "2i", 0.0306, 0.6537, 0.2029], ["H", "2i", 0.1298, 0.2848, 0.6158], ["H", "2i", 0.2267, 0.3996, 0.0084], ["H", "2i", 0.2442, 0.8583, 0.7982], ["H", "2i", 0.2426, 0.8332, 0.065], ["H", "2i", 0.278, 0.2943, 0.8884], ["H", "2i", 0.369, 0.0747, 0.0817], ["H", "2i", 0.3916, 0.7904, 0.6429], ["H", "2i", 0.3816, 0.6774, 0.9447], ["H", "2i", 0.4388, 0.5984, 0.8211], ["H", "2i", 0.4516, 0.2729, 0.5398]], "relaxed_in": "r²SCAN+rVV10", "starting_structure": "a measured one from the Crystallography Open Database"}, "ground_state": {"method": "r²SCAN+rVV10", "program": "our DFT code", "energy_above_hull_meV_per_atom": 211, "magnetic_order": "ferromagnetic", "kind_of_order_is_decided_in_this_method": false}, "notes_on_the_results": {"notes": ["The remaining notes are on the crystal's structure and ground state.", "The magnetic order is undecided, since the lowest states are too close to rank with confidence. The spins lie 7.4 Å or more apart and hardly couple, so they would be paramagnetic at all but the lowest temperatures."]}, "run_times": {"this_property": ["Our DFT code, r²SCAN+rVV10 single point with density of states (57 atoms, 48 k-points, 486-point k-mesh for the density of states, spin-polarised): 7.6 min on 16 vCPUs (Intel Xeon)."]}}